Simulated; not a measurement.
{"formula": "Sn2(PO4)Cl", "space_group": "Ama2", "property": "piezoelectric response", "method": {"name": "r²SCAN, from the Berry phases and stresses of strained cells, the Born charges and the vibrations at Γ, at 0 K", "program": "dft", "known_error": "In our tests of r²SCAN on three crystals like wurtzite, d₃₃ was 2 to 20% from the measured one, and a soft crystal's coefficients, or those whose electrons' and atoms' parts largely cancel, can be much further off."}, "notes": ["The coefficients are the independent ones of one domain, in Voigt's notation, with x along a and y in the plane of a and b. e is for a held strain, and d for a free crystal. Both change sign in the inverted crystal.", "The values leave out spin–orbit coupling.", "The remaining notes are on the crystal's structure and ground state.", "The gap in r²SCAN is typically 20 to 30% too narrow, by our tests."], "values": {"largest_longitudinal_e_C_per_m2": 0.85, "largest_longitudinal_d_pC_per_N": 14.8, "largest_shear_d_pC_per_N": 22.4, "size_of_hydrostatic_d_pC_per_N": 7.6, "largest_longitudinal_g_mV_m_per_N": 113, "largest_thickness_coupling_k2_percent": 9.0, "largest_shear_thickness_coupling_k2_percent": null, "largest_clamped_film_e31f_C_per_m2": 0.39, "largest_harvesting_figure_GPa": 0.69, "e_C_per_m2": {"e15": 0.12, "e24": -0.45, "e31": 0.08, "e32": -0.45, "e33": -0.85}, "d_pC_per_N": {"d15": 5.4, "d24": -22.4, "d31": 9.5, "d32": -2.6, "d33": -14.5}, "elastic_constants_GPa": {"C11": 39.2, "C12": 22.3, "C13": 16.3, "C22": 106, "C23": 26.5, "C33": 64.5, "C44": 20.2, "C55": 22.8, "C66": 15.0}}, "structure": {"cell": {"a": 13.34, "b": 8.904, "c": 4.81}, "sites": [["Sn", "8c", 0.111, 0.1964, 0], ["P", "4b", 0.25, 0.3658, 0.4838], ["O", "4b", 0.25, 0.0404, 0.977], ["O", "4b", 0.25, 0.3133, 0.1748], ["O", "8c", 0.1546, 0.3076, 0.6228], ["Cl", "4a", 0, 0, 0.5882]], "relaxed_in": "r²SCAN", "starting_structure": "a calculated one from the Materials Project"}, "ground_state": {"method": "r²SCAN", "program": "dft", "energy_above_hull_meV_per_atom": 0, "magnetic_order": "none"}, "notes_on_the_results": {"notes": ["The longitudinal e is largest in size along (x, y, z) = (0.00, 0.32, 0.95), at −0.85 C/m². Of that, +0.57 comes from the electrons with the atoms held, and −1.42 from the atoms' shifts.", "A plate's most nearly longitudinal thickness vibration has a coupling k² of up to 9.0%, with the plate's normal along c. Along it, the static permittivity with the cell held is 12.9, and the stiffness against stretching is 65 GPa. A shear thickness vibration's k² is too unsure to count as a result, since a small error in the forces would change it by more than a quarter.", "In a film that its substrate holds in the plane, the transverse coefficient e₃₁,f, which is the charge on its faces for a stretch in the plane, is up to 0.39 C/m² in size, with the film's normal along (x, y, z) = (0.88, 0.00, 0.48). With that normal, e₃₁,f is −0.39 C/m² for a stretch along (x, y, z) = (−0.48, 0.00, 0.88), against −0.24 for one across that. Of the −0.39, +0.29 comes from the electrons with the atoms held, and −0.68 from the atoms' shifts, to which the vibration at 63 cm⁻¹ (54% Cl and 42% Sn, by kinetic energy) gives −0.56. The harvesting figure e₃₁,f²/ε is up to 0.69 GPa, with the normal along c, where e₃₁,f is 0.29 C/m² in size and the film's relative permittivity is 14.1.", "In size, the largest longitudinal d is 14.8 pC/N, along (x, y, z) = (0.00, 0.45, 0.89). The largest voltage coefficient g of a plate with electrodes on its faces, which is d over the free crystal's permittivity, both along its normal, is 113 mV m/N, along c. The largest shear coefficient of any cut is 22.4 pC/N in size, with the field along b, and the shear in a plane that contains the field. The hydrostatic coefficient, which is the polarisation that an equal pressure on all sides gives, is 7.6 pC/N in size. For a field along the polar axis, in whichever sense gives the larger result, the least of the three principal strain coefficients is −9.5 pC/N.", "Those oversensitive figures came out as follows: the shear k² 4.6%."]}, "run_times": {"this_property": ["r²SCAN DFPT Γ-point phonons, permittivity and Born charges with their ground state (16 atoms, 30 k-points, further k-points of its own for the field's response): 40 s on 16 vCPUs (AMD EPYC).", "r²SCAN DFPT Γ-point phonons with their ground state (16 atoms, 120 k-points): 64 s on 16 vCPUs (AMD EPYC).", "r²SCAN single point with Berry-phase polarisation, 7 runs (16 atoms, 50 k-points): 18 to 24 s each on 4 vCPUs (AMD EPYC), summing to 2.3 min.", "Together these used 37 vCPU-minutes."]}}